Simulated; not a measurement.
{"formula": "NiIr3", "space_group": "P-6m2", "property": "plasma frequency and Fermi velocity", "method": {"name": "r²SCAN", "program": "The DFT code and BoltzTraP2 26.3.1", "known_error": "In our tests on 28 metals, its plasma frequencies missed the measured ones by 13% in the median and were mostly too high, most of all in the magnets Fe and FeSn, at 1.7 and 2.6 times the measured."}, "notes": ["BoltzTraP2 interpolated the bands from 1085 irreducible k-points. The sums over the Fermi surface are at 300 K, without spin–orbit coupling. The plasma frequency is Drude's, unscreened. All electrons are taken to have one mean free path λ, which isn't calculated. Correlations that make electrons heavier are left out.", "These are the figures of the magnetic order that is given, and can change much with that order.", "The remaining notes are on the crystal's structure and ground state.", "r²SCAN can give a metal moments that are too large, or that the real one lacks, and can choose the wrong order."], "structure": {"cell": {"a": 2.705, "c": 8.523}, "sites": [["Ni", "1a", 0, 0, 0], ["Ir", "1b", 0, 0, 0.5], ["Ir", "2h", "1/3", "2/3", 0.24]], "relaxed_in": "r²SCAN", "starting_structure": "a calculated one from the Alexandria database"}, "values": {"plasma_frequency_eV": 6.14, "rms_fermi_velocity_1e5_m_per_s": 4.08, "resistivity_times_mean_free_path_1e-16_ohm_m2": 6.8, "lowest_plasma_frequency_eV": 4.13, "highest_plasma_frequency_eV": 6.93, "resistivity_times_mean_free_path_along_best_axis_1e-16_ohm_m2": 5.48, "resistivity_times_mean_free_path_along_worst_axis_1e-16_ohm_m2": 13.1}, "ground_state": {"method": "r²SCAN", "program": "dft", "energy_above_hull_meV_per_atom": 86, "magnetic_order": "antiferromagnetic"}, "notes_on_the_results": {"notes": ["The plasma frequency is 6.93 eV in the ab plane and 4.13 along c, with a root mean square of 6.14. On their own k-mesh, these sums have 1.17 states per eV and atom at the Fermi level.", "The resistivity times λ is 5.48 × 10⁻¹⁶ Ω m² in the ab plane and 13.1 along c, with a harmonic mean of 6.80.", "The remaining notes are on the crystal's structure and ground state.", "Another structure of this formula, one from the Materials Project in space group I4/mmm, lies 67 meV per atom below the crystal."]}, "run_times": {"this_property": ["r²SCAN single point with band energies, 9 runs (8 atoms, 972 k-points, spin-polarised): from 23 s (bands at 66 k-points) to 80 s (bands at 362 k-points) on 16 vCPUs (Intel Xeon), summing to 8.3 min.", "BoltzTraP2, band interpolation and Boltzmann transport, 4 runs (8 atoms, 38 bands): from 21 s (66 irreducible k-points) to 42 s (1,085 irreducible k-points) on 4 vCPUs (Intel Xeon), summing to 1.8 min.", "Together these used 2.3 vCPU-hours."]}}